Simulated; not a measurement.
{"formula": "Cs2TcBr5Cl", "space_group": "I4mm", "property": "magnetocrystalline anisotropy and orbital moments", "method": {"name": "r²SCAN with spin–orbit coupling, in the projected form, by second variation", "program": "dft", "known_error": "On insulators with first-row d³ or high-spin d⁵ ions in our tests, it missed the measured anisotropy by up to 0.35 meV per magnetic atom. On eight of those in the DFT code, second variation missed by up to 0.13 meV, which was half of that crystal's measured value, and gave the wrong sign for one with a tiny anisotropy. r²SCAN has no unique form for spins that can tilt. On 60 random magnets with small cells, in the DFT code but with older PAW data and coarser k-meshes, the spin–orbit part in its multicollinear form, which we trust less, differed from the projected form's by a median of 21%, and had the other sign for 6. In the projected form, second variation came within 10% of self-consistent runs for 56 of the 58 of those that had both."}, "notes": ["With 4d and 5d ions we have set three insulators against measurements, whose sizes are uncertain by a factor of two or three. For SrRu₂O₆ and NaOsO₃ r²SCAN gave the measured easy axis, but a smaller size, by up to about five times, or fifteen with canting left out. For (NH₄)₂ReF₆, with rubidium standing in for its ammonium, it gave about twice the size that a powder's susceptibility suggests, and the other sign.", "The anisotropy is for 0 K, and includes the dipolar energy. We haven't tested the orbital moments against measurements.", "An element's sites are numbered as they come in the structure.", "The remaining notes are on the crystal's structure and ground state.", "Without a U, the gap in r²SCAN+rVV10 of a compound with moments on an open d shell can be several times too narrow.", "r²SCAN+rVV10 can choose the wrong magnetic order, or give one to a crystal that really has none."], "values": {"anisotropy_constant_MJ_per_m3": 0.35, "anisotropy_energy_meV_per_magnetic_atom": 0.65, "easy_axis": "c", "direction_is_clear_of_the_known_error": true, "orbital_moments_μB": {"spins along c": {"Tc": 0.035, "Br1": 0.006, "Br2": 0.002, "Cl": 0.0}, "spins along [1 −1 0]": {"Tc": 0.016, "Br1": 0.004, "Br2": 0.004, "Cl": 0.004}}}, "structure": {"cell": {"a": 7.454, "c": 10.611}, "sites": [["Cs", "4b", 0, 0.5, 0], ["Tc", "2a", 0, 0, 0.2489], ["Br", "2a", 0, 0, 0.4866], ["Br", "8c", 0.2396, 0.2396, 0.2497], ["Cl", "2a", 0, 0, 0.0254]], "relaxed_in": "r²SCAN+rVV10", "starting_structure": "a calculated one from the Alexandria database"}, "ground_state": {"method": "r²SCAN+rVV10", "program": "dft", "energy_above_hull_meV_per_atom": 2, "magnetic_order": "antiferromagnetic"}, "notes_on_the_results": {"notes": ["In the calculated order, spins are opposed in all of the Tc–Tc pairs at 7.45 Å and in half at 7.48 Å. The real crystal's pattern can be another.", "Spin–orbit coupling is added to the collinear state by second variation. In r²SCAN the spin moments within atomic spheres are Tc ±2.09, Br1 ±0.03, Br2 ±0.03, Cl ±0.05 μB. Without spin–orbit coupling, and on a rough k-mesh, the gap is about 2.0 eV.", "The easiest direction is c. Spins along [1 −1 0] cost 0.65 meV per magnetic atom more, and along [110], the hardest, 0.66. The barrier between the first two is K = 0.353 MJ/m³, to within about 0.001 from the k-points and their smearing. The order has less symmetry than the crystal, and this is for the domain whose spins are reversed by the shortest step along [1 −1 1] and kept by that along [111].", "In meV per magnetic atom, the energy along [1 −1 0] less that along c is made of +0.64 from spin–orbit coupling in second variation and +0.01 from the dipolar fields between the atoms (without a sample's shape). Half the change in each element's spin–orbit energy is Cs −0.02, Tc +0.10, Br +0.64, Cl −0.12. That splits what two elements cause together equally between them, and would add up to the first part if second order were exact.", "Orbital moments are means over a site's atoms, projected on orthogonalised (Löwdin) atomic orbitals, in second variation, and positive where parallel to the atom's spin.", "The dipolar part is summed over the spin density of the run without spin–orbit coupling. It leaves out each atom's field on itself, taking an atom to be all the points that lie nearest to it.", "In its projected form, r²SCAN sees the spin density only along the direction that is being tested, so a tilt of the spins away from that direction has no exchange field.", "The finest k-mesh has 216 points, with a smearing of 0.05 eV. The directions are compared by their free energies at that smearing. The PAW data and the cutoff, of 528 eV, are the defaults of the DFT code."]}, "run_times": {"this_property": ["r²SCAN single point (18 atoms, 3×3×3 k-mesh, spin-polarised): 24 s on 4 vCPUs (Intel Xeon).", "NumPy and SciPy, dipolar sum over the spin density: 17 s on 4 vCPUs (Intel Xeon).", "r²SCAN single point with force-theorem magnetic anisotropy, continued from the converged state (18 atoms, 3×3×3 k-mesh, 6×6×6 k-mesh for the non-self-consistent bands, spin-polarised): 4.0 min on 4 vCPUs (Intel Xeon).", "Together these used 19 vCPU-minutes."]}}